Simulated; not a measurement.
{"formula": "CaNpO2(SeO3)2", "space_group": "P-1", "property": "magnetic ordering temperature, exchange couplings and magnons", "method": {"name": "r²SCAN+U (U = 1 eV on Np) fit to collinear orders' energies, with a classical Monte Carlo", "program": "The DFT code and UppASD 6.0.2", "known_error": "Our tests had too few crystals with such spins to give its error."}, "notes": ["These values belong to the calculated collinear order, which may well not be the real one, and another order would have others.", "The couplings are from the energies of collinear orders, with the relaxed crystal held. 17 runs were made, in cells of up to 48 atoms. The k-meshes have 12 to 24 points.", "The Curie–Weiss temperature is much rougher than an ordering temperature, and can have the wrong sign where couplings compete.", "With the same couplings, quantum spins S would have mean-field and Curie–Weiss temperatures (S + 1)/S times as large as these classical ones.", "With a U the couplings and magnons may still be too strong. Classical spins order too low, which can hide that in the temperature.", "The remaining notes are on the crystal's structure and ground state.", "The ground state's moments on neptunium are the spins alone, without the orbital moments that spin–orbit coupling brings. The real moments on neptunium, and their order, may be quite different, or they may vanish.", "With spin–orbit coupling a gap in r²SCAN+U is usually too narrow, so it needn't be nearer the real one than the gap without.", "r²SCAN+U can choose the wrong magnetic order, or give one to a crystal that really has none."], "caution": "Some of these results are doubtful; see the notes after them.", "values": {"neel_temperature_K": null}, "structure": {"cell": {"a": 5.565, "b": 6.666, "c": 11.035, "alpha": 103.41, "beta": 93.55, "gamma": 110.96}, "sites": [["Ca", "2i", 0.1691, 0.248, 0.4368], ["Np", "2i", 0.3327, 0.7345, 0.8315], ["Se", "2i", 0.1872, 0.1865, 0.8738], ["Se", "2i", 0.2381, 0.7057, 0.3519], ["O", "2i", 0.0577, 0.6453, 0.9052], ["O", "2i", 0.0571, 0.5181, 0.649], ["O", "2i", 0.1783, 0.904, 0.4552], ["O", "2i", 0.1713, 0.9782, 0.7464], ["O", "2i", 0.3927, 0.4169, 0.8386], ["O", "2i", 0.3942, 0.181, 0.2483], ["O", "2i", 0.3922, 0.1284, 0.9704], ["O", "2i", 0.4282, 0.6245, 0.4361]], "relaxed_in": "r²SCAN+U (U = 1 eV on Np)", "starting_structure": "a guess, made by putting other elements into another crystal's structure, and relaxing or resizing it with learned potentials"}, "ground_state": {"method": "r²SCAN+U", "program": "dft", "energy_above_hull_meV_per_atom": 0, "magnetic_order": "antiferromagnetic", "kind_of_order_is_decided_in_this_method": false}, "notes_on_the_results": {"notes": ["Because of the f moments of Np, none of the figures below is given as a value.", "They are fitted to E = −Σ J e·e over pairs of unit vectors, so a positive J favours parallel spins. There are 8 couplings, out to 7.4 Å, which take in those of longer bonds. The fit has no separate term for one bond within that reach, at 7.29 Å, so its coupling is either missing or taken in by others. The fit misses the energies by 0.00 meV per spin, where those energies span 0.26 meV per spin. The spins are Np 1.0 μB, by the orders' net moments. Spin–orbit coupling is left out, and the functional describes the f moments of Np badly, so what follows may be far from the truth.", "The chief couplings in meV, each with the first atom's number of such neighbours and how their spins lie: Np–Np −0.23 (1 at 4.26 Å, opposed), 0.00 (2 at 5.57 Å, parallel), −0.02 (1 at 5.98 Å, opposed), 0.00 (1 at 6.01 Å, opposed), +0.01 (2 at 6.67 Å, parallel), +0.01 (1 at 6.71 Å, opposed), 0.00 (2 at 6.99 Å, parallel), 0.00 (1 at 7.40 Å, opposed).", "All of one atom's couplings add up to: Np +0.26 meV. In such a sum each counts as positive where it favours this order. In the model, parallel spins lie 0.24 meV per spin above this order, with the structure held.", "Cooled in UppASD, the model ends in another collinear order, 0.01 meV per spin below this order. That gain is 8.0% of the cooled state's energy. In that state the Np–Np pairs at 5.57 Å that are parallel in this order have a mean cosine of −1.00, and the Np–Np pairs at 6.71 Å that are opposed in this order have a mean cosine of +1.00.", "In a classical Monte Carlo (UppASD) the cooled state orders at 0.16 K, against 1.1 K in mean field. That state isn't the collinear order that was calculated. The Curie–Weiss temperature is −0.86 K for these classical spins.", "The remaining notes are on the crystal's structure and ground state.", "The magnetic order is undecided, since the lowest states are too close to rank with confidence.", "The gap depends on the order: in r²SCAN+U and on the same k-points, another state, with a net moment of 1.0 μB per formula unit, has a gap that is 0.08 eV narrower."]}, "run_times": {"this_property": ["r²SCAN+U single point, 17 runs (spin-polarised): from 47 s (24 atoms, 24 k-points) to 4.7 min (48 atoms, 18 k-points) on 16 vCPUs (Intel Xeon), summing to 42 min.", "UppASD, classical Heisenberg Monte Carlo temperature scan with the model's ground state (2 spins and 11 couplings per cell, supercells of some thousands of spins): 31 s on 16 vCPUs (Intel Xeon).", "Together these used 11 vCPU-hours."]}}